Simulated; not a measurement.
{"formula": "Y2SbAs", "space_group": "R-3m", "property": "relaxed structure and formation energy", "method": {"name": "r²SCAN+rVV10", "program": "dft"}, "notes": ["A learned potential took the relaxation's first steps, and DFT finished it. No distortion of lower symmetry was looked for, except any that an order of spins or orbitals brings, so the crystal may be unstable against one.", "The values with spin–orbit coupling rest on a further run, with no atom moved. All the others leave it out.", "The hull is built from a list of measured and predicted phases of these elements, in the same method. Most of those were relaxed by a learned potential and then loosely by DFT, which in a few left the potential's cell as it was.", "In our tests the cohesive energies of 22 transition metals missed by 0.4 eV per atom on average, and a compound carries its elements' errors in proportion.", "The states at the Fermi level are averaged over about 0.1 eV.", "The formation energy is relative to hcp Y (ferromagnetic in r²SCAN+rVV10, unlike the real metal; the moments lower that metal by about 40 meV per Y atom), rhombohedral Sb and grey As.", "Our list of phases has no other structure of this formula, so none was compared."], "structure": {"cell": {"a": 4.222, "c": 20.9}, "sites": [["Y", "6c", 0, 0, 0.2444], ["Sb", "3a", 0, 0, 0], ["As", "3b", 0, 0, 0.5]], "relaxed_in": "r²SCAN+rVV10", "before_relaxation": {"source": "a calculated one from the Alexandria database", "space_group": "R-3m", "cell": {"a": 4.238, "c": 21.027}, "sites": [["Y", "6c", 0, 0, 0.2442], ["Sb", "3a", 0, 0, 0], ["As", "3b", 0, 0, 0.5]]}}, "values": {"formation_energy_eV_per_atom": -1.597, "energy_above_hull_meV_per_atom": 21, "cohesive_energy_eV_per_atom": 5.23, "band_gap_eV": 0.0, "states_at_fermi_level_per_eV_per_atom": 0.11, "unenhanced_sommerfeld_coefficient_mJ_per_K2_per_mol_of_atoms": 0.26, "density_g_per_cm3": 5.78, "volume_Å3_per_atom": 26.89, "magnetic_order": "none", "formation_energy_with_spin_orbit_eV_per_atom": -1.599, "band_gap_with_spin_orbit_eV": 0.0, "states_at_fermi_level_with_spin_orbit_per_eV_per_atom": 0.11, "dimensions_of_bonding": 3, "is_polar": false, "nearest_neighbours_Å": {"Y–As": 2.93, "Y–Sb": 3.07}, "neighbours": {"Y": "3 As at 2.93 Å and 3 Sb at 3.07 Å", "Sb": "6 Y at 3.07 Å [octahedron]", "As": "6 Y at 2.93 Å [AsY₆ octahedron]"}, "lowest_mixture_of_other_formulas": [{"formula": "YAs", "space_group": "Fm-3m", "share_of_atoms": 0.5, "formation_energy_eV_per_atom": -1.831, "structure_is_from": "the Materials Project"}, {"formula": "YSb", "space_group": "Fm-3m", "share_of_atoms": 0.5, "formation_energy_eV_per_atom": -1.405, "structure_is_from": "the Materials Project"}], "energy_above_that_mixture_meV_per_atom": 21}, "notes_on_the_results": {"notes": ["Through its 3 As, Y shares edges with 3 Y, and corners with 9 Y (Y–As–Y 92 to 180°). That count leaves out Sb.", "No lower state came from starting with parallel spins.", "Its electrons could fill whole bands, but these overlap the next by at least 0.96 eV."], "on_the_method": {"known_error": "On compounds with a large volume per atom in our tests, it missed measured formation enthalpies by 0.06 eV per atom and volumes by 1.7% on average. Its competing phases and elements may have used any of our builds. Put on one zero, their energies agreed within 0.13 meV per atom in nine of ten, but about one magnetic run in fifty ended in another state."}}, "run_times": {"relaxation_and_ground_state": ["The learned potential PET-MAD, first guess at the structure, which DFT may not use (4 atoms): 12 s on 4 vCPUs (AMD EPYC).", "r²SCAN+rVV10 single point, 4 runs (4 atoms): from 6 s (338 k-points, light settings) to 9 s (338 k-points, spin-polarised, light settings) on 4 vCPUs (Intel Xeon), summing to 31 s.", "r²SCAN+rVV10 relaxation (4 atoms, 392 k-points, 4 steps): 6 s on 4 vCPUs (AMD EPYC).", "r²SCAN+rVV10 relaxation (4 atoms, 2,048 k-points, 4 steps): 10 s on 16 vCPUs (Intel Xeon).", "r²SCAN+rVV10 single point with band energies (4 atoms, 500 k-points, bands at 213 k-points): 12 s on 4 vCPUs (Intel Xeon).", "r²SCAN+rVV10 single point with density of states (4 atoms, 1,372 k-points): 19 s on 4 vCPUs (Intel Xeon).", "r²SCAN+rVV10+SOC single point with density of states (4 atoms, 1,372 k-points): 20 s on 16 vCPUs (Intel Xeon).", "Together these used 13 vCPU-minutes."]}}